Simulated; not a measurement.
{"formula": "Nb3O5", "space_group": "Cc", "property": "relaxed structure and formation energy", "method": {"name": "r²SCAN", "program": "dft", "known_error": "On oxides and halides in our tests, it missed measured formation enthalpies by 0.07 eV per atom and volumes by 1% on average. Its competing phases and elements may have used any of our builds. Put on one zero, their energies agreed within 0.13 meV per atom in nine of ten, but about one magnetic run in fifty ended in another state."}, "notes": ["A learned potential took the relaxation's first steps, and DFT finished it. No distortion of lower symmetry was looked for, except any that an order of spins or orbitals brings, so the crystal may be unstable against one.", "The hull is built from a list of measured and predicted phases of these elements, in the same method. Most of those were relaxed by a learned potential and then loosely by DFT, which in a few left the potential's cell as it was.", "In our tests the cohesive energies of 22 transition metals missed by 0.4 eV per atom on average, and a compound carries its elements' errors in proportion.", "A label such as Nb1 counts that element's sites, in the structure's order.", "The formation energy is relative to bcc Nb and O₂ molecules.", "Its gap is called direct or indirect in the zone of the magnetic cell, which is twice as large as the crystal's primitive cell and folds its bands.", "r²SCAN can choose the wrong magnetic order, or give one to a crystal that really has none."], "caution": "Some of these results are doubtful; see the notes after them.", "values": {"formation_energy_eV_per_atom": -2.548, "energy_above_hull_meV_per_atom": 116, "cohesive_energy_eV_per_atom": 6.74, "band_gap_eV": 0.19, "gap_is_direct": false, "least_direct_gap_eV": 0.26, "density_g_per_cm3": 6.28, "volume_Å3_per_atom": 11.86, "magnetic_order": "antiferromagnetic", "kind_of_order_is_decided_in_this_method": true, "net_moment_μB_per_formula_unit": 0.0, "dimensions_of_bonding": 3, "is_polar": true, "nearest_neighbours_Å": {"Nb–O": 2.0}, "neighbours": {"Nb1": "6 O at 2.00 to 2.14 Å and 2 Nb at 2.63 and 2.79 Å [NbO₆ octahedron, angles 78 to 103°]", "Nb2 and Nb3": "6 O at 2.01 to 2.25 Å and 2 Nb at 2.63 to 2.79 Å [NbO₆ octahedron, uneven bonds, angles 76 to 103°]", "O1": "4 Nb at 2.09 to 2.15 Å", "O2 and O3": "4 Nb at 2.08 to 2.25 Å", "O4": "3 Nb (1 at 2.00, 1 at 2.01 and 1 at 2.05 Å)", "O5": "3 Nb (1 at 2.03, 1 at 2.10 and 1 at 2.12 Å)"}, "lowest_mixture_of_other_formulas": [{"formula": "Nb2O3", "space_group": "R-3", "share_of_atoms": 0.625, "formation_energy_eV_per_atom": -2.586, "structure_is_by_analogy": true}, {"formula": "NbO2", "space_group": "I4_1/a", "share_of_atoms": 0.375, "formation_energy_eV_per_atom": -2.793, "structure_is_from": "the Materials Project"}], "energy_above_that_mixture_meV_per_atom": 116}, "structure": {"cell": {"a": 10.638, "b": 5.107, "c": 7.794, "beta": 116.32}, "sites": [["Nb", "4a", 0, 0.0205, 0], ["Nb", "4a", 0.1033, 0.4645, 0.1779], ["Nb", "4a", 0.2176, 0.0091, 0.3718], ["O", "4a", 0.0056, 0.1523, 0.2572], ["O", "4a", 0.1104, 0.3185, 0.9321], ["O", "4a", 0.1991, 0.1718, 0.6224], ["O", "4a", 0.3054, 0.3452, 0.3462], ["O", "4a", 0.4191, 0.1577, 0.0308]], "relaxed_in": "r²SCAN", "before_relaxation": {"source": "a guess, made by putting other elements into another crystal's structure, and relaxing or resizing it with learned potentials", "space_group": "Cc", "cell": {"a": 10.701, "b": 5, "c": 7.78, "beta": 116.25}, "sites": [["Nb", "4a", 0, 0.0036, 0], ["Nb", "4a", 0.1058, 0.4879, 0.1818], ["Nb", "4a", 0.2146, 0.0061, 0.3678], ["O", "4a", 0.0042, 0.1643, 0.2538], ["O", "4a", 0.1075, 0.3223, 0.9317], ["O", "4a", 0.207, 0.1686, 0.6179], ["O", "4a", 0.3056, 0.3468, 0.3452], ["O", "4a", 0.4113, 0.1544, 0.0257]]}}, "notes_on_the_results": {"notes": ["Through their 6 O, Nb1 and Nb3 each share a face with 1 Nb, edges with 3 Nb, and corners with 7 Nb (Nb–O–Nb 127 to 143°). Through its 6 O, Nb2 shares edges with 4 Nb, and corners with 8 Nb (Nb–O–Nb 127 to 143°).", "Another structure of this formula, one built by analogy in space group P2_1/c, lies 30 meV per atom below the crystal. That structure has a formation energy of −2.578 eV per atom and 11.9 Å³ per atom, and is listed with 32 atoms in its primitive cell. On its own mesh of k-points, that structure's gap is 0.4 eV in r²SCAN (a full calculation may find another magnetic order, and a gap that differs by about 1 eV).", "In r²SCAN, a gap as narrow as this crystal's is often half the real one, or less."]}, "run_times": {"relaxation_and_ground_state": ["The learned potential PET-MAD, first guess at the structure, which DFT may not use (16 atoms): 13 s on 4 vCPUs (AMD EPYC).", "r²SCAN single point, 6 runs (16 atoms): from 10 s (60 k-points, light settings) to 19 s (60 k-points, spin-polarised) on 4 vCPUs (AMD EPYC), summing to 96 s.", "r²SCAN single point, 14 runs (spin-polarised): from 6 s (16 atoms, 60 k-points, light settings) to 44 s (32 atoms, 96 k-points) on 16 vCPUs, summing to 4.9 min.", "r²SCAN relaxation, 3 runs (spin-polarised): from 45 s (32 atoms, 50 k-points, 8 steps) to 84 s (16 atoms, 192 k-points, 14 steps) on 16 vCPUs (AMD EPYC), summing to 3.0 min.", "r²SCAN single point with band energies, 3 runs (32 atoms, 96 k-points, spin-polarised): from 37 s (bands at 15 k-points) to 1.7 min (bands at 113 k-points) on 16 vCPUs, summing to 3.2 min.", "Together these used 3.1 vCPU-hours."]}}